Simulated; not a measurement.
{"formula": "Mg2Cd2TeSe3", "space_group": "C2", "property": "point defect", "of": {"defect": "Li on Cd's site"}, "method": {"name": "HSE06 supercell at one k-point, with the atoms held where r²SCAN+rVV10 left them after a search in PBEsol, and corrected for its size", "program": "VASP 6.6.1, with our DFT code for the band gap and the permittivities, and pydefect 0.10.1 for the correction", "known_error": "Only two deep acceptors' levels were checked, which were 0.06 and 0.13 eV deeper than measured; it binds localised holes less deeply than our study in r²SCAN, by up to 2 eV in the widest gaps."}, "notes": ["Charges from +1 to −1 were calculated, in a supercell of 48 atoms whose images lie 11.5 Å apart. There, at one mean-value k-point, away from Γ, VASP relaxed ten defect structures with PBEsol, and then, with r²SCAN+rVV10, the best at each charge that the defect held. A relaxation stops, often at its first step in the second functional, once it is predicted to gain under 4 meV more in the first or 8 meV in the second, and that gain is counted. One that runs out of steps may have up to 50 meV left. The size correction (after Kumagai and Oba) uses a static permittivity of 8.2 to 8.3 by axis.", "Only the nearest neighbours are listed, so longer bonds may be left out.", "The remaining notes are on the crystal's structure and ground state.", "The gap in r²SCAN+rVV10 is typically 20 to 30% too narrow, by our tests.", "With spin–orbit coupling a gap in r²SCAN+rVV10 is usually too narrow, so it needn't be nearer the real one than the gap without."], "caution": "Some of these results are doubtful; see the notes after them.", "structure": {"cell": {"a": 13.672, "b": 6.128, "c": 6.129, "beta": 116.44}, "sites": [["Mg", "4c", 0.132, 0, 0.3975], ["Cd", "4c", 0.128, 0.4753, 0.8691], ["Te", "2a", 0, 0.7496, 0], ["Se", "2b", 0, 0.2245, 0.5], ["Se", "4c", 0.25, 0.2359, 0.2595]], "relaxed_in": "r²SCAN+rVV10", "starting_structure": "a calculated one from the Open Quantum Materials Database"}, "values": {"host_band_gap_eV": 2.38, "stable_charges": [0, -1], "further_charges_may_be_stable": true, "transition_levels": [{"charges": "0/-1", "above_valence_band_eV": null, "below_conduction_band_eV": null}]}, "ground_state": {"method": "r²SCAN+rVV10", "program": "our DFT code", "energy_above_hull_meV_per_atom": 49, "magnetic_order": "none"}, "notes_on_the_results": {"notes": ["VASP then ran HSE06 on two of the defect's structures and on the perfect cell, with the atoms held. Those are the states that were stable in r²SCAN or might become so, and the hybrid hasn't tested any other charge. The valence-band top is the perfect cell's highest level, moved by r²SCAN's step from its k-point to the true top, and the gap of 2.4 eV is HSE06's by our DFT code. These values leave out spin–orbit coupling, which narrows the ground state's gap by 0.15 eV.", "As the Fermi level rises through the gap, the defect's charge goes from 0 to −1. (0/−1) isn't settled: at a charge of 0, the study in r²SCAN, with self-interaction taken out, traps its hole, and the hybrid binds it less than that study does, and by under 0.6 eV if at all, on a structure from that study. It isn't known whether the defect can turn positive.", "Counting from the valence-band top, the study from r²SCAN+rVV10's energies, in the same gap, has (0/−1) at 0.77 eV. That study's energy at a charge of 0 isn't plain r²SCAN's, whose self-interaction tends to spread a carrier. The trapped hole's energy is taken from its orbital, as calculated in the same structure without that carrier.", "At a charge of −1, it has 3 Se at 2.54 to 2.58 Å and 1 Te at 2.74 Å, where Cd had 3 Se at 2.66 Å and 1 Te at 2.79 Å.", "With self-interaction taken out, the study in r²SCAN traps a hole 0.77 eV from the valence-band top, at a charge of 0. Methods can differ by half an eV or more on such a carrier, even on one structure.", "These further numbers aren't settled. A state at a charge of 0 isn't counted, since a carrier is bound less than in r²SCAN with its self-interaction taken out. If it is counted, then by HSE06's own states, at 0 and −1, (0/−1) lies 0.41 eV above the valence-band top. The energy of so spread a hole depends on the cell. At its one k-point, the perfect crystal's highest filled level lies 0.13 eV below the valence-band top, and the hole gains up to 0.09 eV by exchange with itself.", "No starting structure put a second hole into the first one's distortion, so a state with two may lie lower than any here, which would deepen its level or add one."]}, "run_times": {"this_property": ["Our DFT code, r²SCAN single point, 2 runs (8 atoms): 8 s (36 k-points) and 30 s (200 k-points) on 4 vCPUs.", "Our DFT code, r²SCAN single point with band energies (8 atoms, 36 k-points, bands at 106 k-points): 9 s on 16 vCPUs (AMD EPYC).", "Our DFT code, r²SCAN single point with band energies, 2 runs (8 atoms): 8 s (75 k-points, bands at 4 k-points) and 13 s (36 k-points, bands at 5 k-points) on 4 vCPUs.", "Our DFT code, HSE06 single point (8 atoms, 48 k-points): 44 s on 16 vCPUs (AMD EPYC).", "Our DFT code, r²SCAN DFPT Γ-point phonons, permittivity and Born charges with their ground state (8 atoms, 72 k-points, 7×7×7 k-mesh for the density and further k-points of its own for the field's response): 2.6 min on 16 vCPUs (AMD EPYC).", "pydefect, finite-size charge corrections, 16 runs: 2 to 4 s each on 4 vCPUs (AMD EPYC), summing to 49 s.", "Its runs, timed or not, include those on the perfect crystal, and the semilocal search for the defect's structures."]}}